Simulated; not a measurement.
{"formula": "C2H7MnO8P", "space_group": "P2_1/c", "property": "electric field gradients and quadrupole couplings", "method": {"name": "r²SCAN+U+rVV10 (U = 1.7 eV on Mn)", "program": "dft", "known_error": "In our tests on 74 crystals, none a known magnet or with a U, 83 quadrupole couplings lay typically 10% from the measured ones, but small ones can be far off, and in four salts with nearly degenerate d orbitals Fe's Mössbauer splittings were mostly 1.6 to 3 times too large."}, "notes": ["The gradients are for atoms at rest. Vzz is the tensor's principal value of largest size. A coupling is the size of eQVzz/h, for the isotope's tabulated quadrupole moment Q (Stone, IAEA, INDC(NDS)-0833, 2021). A site's number counts its element's sites in the structure's order.", "The gradients are those of the magnetic state, whose order, uneven filling of the orbitals or slight distortion can give a site a gradient or an asymmetry that the structure's symmetry forbids. Where it makes a site's atoms differ, the largest is given. An NQR line leaves out the hyperfine field of that order, which would split it.", "Our tests had no ²H. Where water or a CH₃, NH₃ or NH₄ group turns, a measured coupling is an average, and can be far smaller.", "The remaining notes are on the crystal's structure and ground state.", "In our tests on oxides, the gap in r²SCAN with a U missed measured ones by 0.5 eV on average, and was about as often too wide as too narrow.", "r²SCAN+U+rVV10 can choose the wrong magnetic order, or give one to a crystal that really has none."], "caution": "Some of these results are doubtful; see the notes after them.", "structure": {"cell": {"a": 5.742, "b": 15.526, "c": 7.801, "beta": 108.91}, "sites": [["Mn", "4e", 0.237, 0.1347, 0.4855], ["H", "4e", 0.0256, 0.7256, 0.7605], ["H", "4e", 0.0472, 0.5714, 0.8225], ["H", "4e", 0.2199, 0.6301, 0.9748], ["H", "4e", 0.2195, 0.6936, 0.5007], ["H", "4e", 0.2742, 0.0708, 0.9955], ["H", "4e", 0.4596, 0.5213, 0.1512], ["H", "4e", 0.445, 0.5531, 0.7108], ["C", "4e", 0.1394, 0.5731, 0.3596], ["C", "4e", 0.2086, 0.6677, 0.3677], ["P", "4e", 0.4876, 0.1792, 0.1641], ["O", "4e", 0.0201, 0.0446, 0.2811], ["O", "4e", 0.0342, 0.7138, 0.2242], ["O", "4e", 0.0567, 0.6282, 0.8808], ["O", "4e", 0.258, 0.5284, 0.4933], ["O", "4e", 0.2869, 0.1363, 0.0005], ["O", "4e", 0.4351, 0.2264, 0.666], ["O", "4e", 0.4576, 0.0415, 0.6626], ["O", "4e", 0.4889, 0.6327, 0.1585]], "relaxed_in": "r²SCAN+U+rVV10 (U = 1.7 eV on Mn)", "starting_structure": "a measured one from the Crystallography Open Database"}, "values": {"sites": {"Mn": {"Vzz_1e21_V_per_m2": -3.25, "asymmetry": 0.15, "Vzz_axis": "at 22° to its shortest bond (to O)", "isotope": "55Mn", "quadrupole_coupling_size_MHz": 26.0, "highest_NQR_line_MHz": 7.76}, "H1": {"Vzz_1e21_V_per_m2": 3.06, "asymmetry": 0.17, "isotope": "2H", "quadrupole_coupling_size_MHz": 0.212, "highest_NQR_line_MHz": 0.168}, "H2": {"Vzz_1e21_V_per_m2": 3.3, "asymmetry": 0.11, "isotope": "2H", "quadrupole_coupling_size_MHz": 0.228, "highest_NQR_line_MHz": 0.178}, "H3": {"Vzz_1e21_V_per_m2": 3.21, "asymmetry": 0.12, "isotope": "2H", "quadrupole_coupling_size_MHz": 0.222, "highest_NQR_line_MHz": 0.173}, "H4": {"Vzz_1e21_V_per_m2": 2.59, "asymmetry": 0.09, "isotope": "2H", "quadrupole_coupling_size_MHz": 0.179, "highest_NQR_line_MHz": 0.139}, "H5": {"Vzz_1e21_V_per_m2": 2.2, "asymmetry": 0.13, "isotope": "2H", "quadrupole_coupling_size_MHz": 0.152, "highest_NQR_line_MHz": 0.119}, "H6": {"Vzz_1e21_V_per_m2": 3.43, "asymmetry": 0.14, "isotope": "2H", "quadrupole_coupling_size_MHz": 0.237, "highest_NQR_line_MHz": 0.186}, "H7": {"Vzz_1e21_V_per_m2": 3.36, "asymmetry": 0.14, "isotope": "2H", "quadrupole_coupling_size_MHz": 0.232, "highest_NQR_line_MHz": 0.182}, "C1": {"Vzz_1e21_V_per_m2": 3.71, "asymmetry": 0.33}, "C2": {"Vzz_1e21_V_per_m2": 3.87, "asymmetry": 0.14}, "P": {"Vzz_1e21_V_per_m2": 2.86, "asymmetry": 0.67}, "O1": {"Vzz_1e21_V_per_m2": -10.6, "asymmetry": 0.86, "isotope": "17O", "quadrupole_coupling_size_MHz": 6.57, "highest_NQR_line_MHz": 1.78}, "O2": {"Vzz_1e21_V_per_m2": -16.8, "asymmetry": 0.88, "isotope": "17O", "quadrupole_coupling_size_MHz": 10.4, "highest_NQR_line_MHz": 2.81}, "O3": {"Vzz_1e21_V_per_m2": -11.8, "asymmetry": 0.85, "isotope": "17O", "quadrupole_coupling_size_MHz": 7.3, "highest_NQR_line_MHz": 1.98}, "O4": {"Vzz_1e21_V_per_m2": -11.1, "asymmetry": 0.82, "isotope": "17O", "quadrupole_coupling_size_MHz": 6.84, "highest_NQR_line_MHz": 1.86}, "O5": {"Vzz_1e21_V_per_m2": 11.2, "asymmetry": 0.64, "isotope": "17O", "quadrupole_coupling_size_MHz": 6.95, "highest_NQR_line_MHz": 1.95}, "O6": {"Vzz_1e21_V_per_m2": 8.14, "asymmetry": 0.14, "isotope": "17O", "quadrupole_coupling_size_MHz": 5.04, "highest_NQR_line_MHz": 1.51}, "O7": {"Vzz_1e21_V_per_m2": -14.0, "asymmetry": 0.65, "isotope": "17O", "quadrupole_coupling_size_MHz": 8.68, "highest_NQR_line_MHz": 2.43}, "O8": {"Vzz_1e21_V_per_m2": 7.89, "asymmetry": 0.2, "isotope": "17O", "quadrupole_coupling_size_MHz": 4.89, "highest_NQR_line_MHz": 1.45}}}, "ground_state": {"method": "r²SCAN+U+rVV10", "program": "dft", "energy_above_hull_meV_per_atom": 94, "magnetic_order": "antiferromagnetic", "kind_of_order_is_decided_in_this_method": false}, "notes_on_the_results": {"notes": ["Among the atoms of Mn, Vzz lies along 2 different directions.", "By Löwdin's projections, Mn's d orbitals hold 5.19 electrons, and dxy + dx²−y² − (dxz + dyz)/2 − dz² is −0.01, with z along the axis of Vzz. These counts move charge from anions to cations, so they compare only between sites with like neighbours, and to about 0.03 electron. A positive imbalance makes Vzz more positive, but uneven p orbitals, which aren't counted, often outweigh it.", "Where the asymmetry is near 1, Vzz's sign and axis say little.", "The remaining notes are on the crystal's structure and ground state.", "The magnetic order is undecided, since the lowest states are too close to rank with confidence."]}, "run_times": {"this_property": ["r²SCAN+U+rVV10 single point with electric field gradients (76 atoms, 60 k-points, spin-polarised): 2.0 min on 16 vCPUs (AMD EPYC).", "r²SCAN+U+rVV10 single point (76 atoms, 60 k-points, spin-polarised): 2.9 min on 16 vCPUs (AMD EPYC).", "Together these used 78 vCPU-minutes."]}}